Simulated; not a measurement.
{"formula": "Mn3Co", "space_group": "Immm", "property": "surface energy and work function", "of": {"face": "(0 1 1)", "terminations": ["Mn, with Co at 0.90 Å beneath it as cut", "Mn, with Mn at 0.93 Å and Co at 1.83 Å beneath it as cut"]}, "method": {"name": "r²SCAN on a slab", "program": "dft", "known_error": "In our r²SCAN tests on four faces of Fe and Ni, work functions were 0.25 to 1.0 eV too low, and Fe's mean surface energy matched measurement; other magnets' are untested."}, "notes": ["The slab was started in the crystal's magnetic order, and no other was tried at the face.", "The surface stress is rough: in our test on one face of a metal, it went from 0.8 to 1.9 N/m with the mesh and the thickness.", "The moments are sizes, for each element's outermost atoms, however deep those lie. Each is within a sphere whose radius is about 0.4 of its atom's shortest bond, so a change in that bond at the face changes the value by that alone.", "The cut breaks 42.6 Mn–Mn (2.57 to 2.87 Å) and 28.4 Mn–Co (2.58 to 2.91 Å) bonds per nm², for the two new faces together.", "The slab's two sides differ, so its energy and stress are their means, and any pair of numbers is in the order of the terminations.", "The slab is bare and stoichiometric. A learned potential (PET-OMat) chose its cut and starting positions, from which r²SCAN relaxed it, with its middle held. A reconstruction may have been missed, and no other thickness was tried.", "The remaining notes are on the crystal's structure and ground state.", "r²SCAN puts the magnetic metals Cr, Fe and Co too low in energy beside many of their compounds, so one that has been made can seem unstable, most of all where that element is among its competing phases.", "r²SCAN can give a metal moments that are too large, or that the real one lacks, and can choose the wrong order.", "r²SCAN's large moments on Mn made several metals' volumes over 5% too large in our tests."], "values": {"mean_surface_energy_J_per_m2": 2.0, "work_function_eV": [3.77, 3.93], "mean_tensile_surface_stress_averaged_over_directions_N_per_m": 1.9, "outer_atoms_move_out_from_slab_middle_A": [{"Mn": 0.04}, {"Mn": -0.05}], "moment_within_spheres_of_topmost_atoms_μB": [{"Mn": 4.06, "Co": 1.63}, {"Mn": 3.99, "Co": 1.66}], "their_moment_within_spheres_in_the_crystal_μB": [{"Mn": 3.49, "Co": 1.64}, {"Mn": 3.46, "Co": 1.64}]}, "structure": {"cell": {"a": 3.101, "b": 4.113, "c": 8.11}, "sites": [["Mn", "2a", 0, 0, 0], ["Mn", "4j", 0.5, 0, 0.2534], ["Co", "2c", 0.5, 0.5, 0]], "relaxed_in": "r²SCAN", "starting_structure": "a calculated one from the Alexandria database", "slab": {"atoms": 64, "thickness_A": 14.7, "surface_cell": {"a": 6.2, "b": 9.61, "gamma": 71.2}}}, "ground_state": {"method": "r²SCAN", "program": "dft", "energy_above_hull_meV_per_atom": 46, "magnetic_order": "antiferromagnetic"}, "notes_on_the_results": {"notes": ["Another cut of this face gives 1.97 J/m².", "The remaining notes are on the crystal's structure and ground state.", "The crystal's relaxation began in space group Pmmn with 8 atoms in the primitive cell, and ended within 0.03 Å of the higher symmetry of space group Immm."]}, "run_times": {"this_property": ["The learned potential PET-OMat, first guess at the structure, which DFT may not use (16 atoms): 8 s on 4 vCPUs (AMD EPYC).", "The learned potential PET-OMat, screening and relaxations of candidate slabs, 3 runs (at most 96 atoms): from 27 s (1 face) to 90 s (11 faces) on 16 vCPUs (Intel Xeon), summing to 2.6 min.", "r²SCAN relaxation in a fixed cell, 4 runs (spin-polarised, cell with vacuum): from 1.8 min (32 atoms, 49 k-points, 4 steps) to 11 min (64 atoms, 24 k-points, 5 steps) on 16 vCPUs (Intel Xeon), summing to 22 min.", "r²SCAN single point, 7 runs (spin-polarised): from 47 s (16 atoms, 968 k-points) to 8.2 min (64 atoms, 54 k-points, cell with vacuum) on 16 vCPUs (Intel Xeon), summing to 27 min.", "Together these used 14 vCPU-hours.", "These runs were for 4 cuts of its faces together."]}}